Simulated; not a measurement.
{"formula": "YAsO4", "space_group": "I4_1/amd", "property": "an insulator's quasiparticle gap, as photoemission measures it", "method": {"name": "G₀W₀, starting from the crystal as relaxed in r²SCAN", "program": "dft", "settings": {"start": "HSE06"}, "as_run": ["G₀W₀ from HSE06, by the DFT code, on the structure that r²SCAN relaxed in the DFT code, with the screening's full dependence on frequency and without spin–orbit coupling or phonons."], "by_quantity": ["band gap, least direct gap: G₀W₀ from HSE06"], "in_general": "One step of many-body perturbation theory corrects a starting functional's band edges for screened exchange and correlation. Excitons, phonons and spin–orbit coupling, which usually lower absorption edges, are left out. Started from r²SCAN it averaged 0.1 eV above 24 simple solids' measured gaps, and started from HSE06 0.3, scattering by 0.2. From r²SCAN, shallow filled d levels left gaps too narrow, by 1.4 eV in CuCl and 0.5 in ZnO, probably partly because our basis is incomplete. The DFT code calculates the quasiparticle levels. Our own scripts extrapolate them in plane waves and k-points, interpolate the corrections onto the crystal's denser bands, and for heavy atoms may estimate spin–orbit coupling from its effect in r²SCAN."}, "notes": ["G₀W₀ from HSE06, by the DFT code, on the structure that r²SCAN relaxed in the DFT code, with the screening's full dependence on frequency and without spin–orbit coupling or phonons."], "caution": "Some of these results are doubtful; see the notes after them.", "structure": {"origin_choice": 2, "cell": {"a": 7.067, "c": 6.297}, "sites": [["Y", "4a", 0, 0.75, 0.125], ["As", "4b", 0, 0.25, 0.375], ["O", "16h", 0, 0.0686, 0.2008]], "relaxed_in": "r²SCAN", "starting_structure": "a calculated one from the Materials Project"}, "values": {"band_gap_by_G₀W₀_from_HSE06_in_eV": 7.67, "least_direct_gap_by_G₀W₀_from_HSE06_in_eV": 7.67, "excess_of_the_least_direct_gap_over_the_band_gap_by_G₀W₀_from_HSE06_in_eV": 0}, "notes_on_the_results": {"notes": ["Band gap by G₀W₀: 7.67 eV, direct, at Γ. Other k-points, in another valley or along a flat band, lie so near an edge in energy that whether the gap is direct is too close to tell. Taken at face value, the valence band is about as high at a point near k = (0, 0, 0.25) as at Γ. Here k is in the reciprocal axes of the conventional cell.", "In HSE06, G₀W₀'s two edge states lie 6.11 eV apart. With bare exact exchange in place of HSE06's exchange and correlation they would lie 15.3 eV apart, so screening takes back 7.6 eV. The quasiparticles' weights Z are 0.80 at the top and 0.86 at the bottom.", "Convergence: 64 k-points, with the screening and the empty bands cut off at 100 eV, give an unconverged 7.41 eV. Extrapolating the mesh, from 32 and 64 points, changes that by −0.01 eV. Extrapolating the basis, by runs with harder PAW files and cutoffs of up to 260 eV on a coarser mesh, from r²SCAN, and by a remainder that is fitted to higher cutoffs in small cells, changes it by +0.27 eV. The numerical error is about ±0.07 eV, mostly from the basis.", "Spin–orbit coupling changes r²SCAN's gap by under 0.02 eV."], "on_the_method": {"caveats": ["The numerical error is about ±0.07 eV, mostly from the basis."], "uncertainty_of_the_calculation": {"band gap": "0.07 eV"}}}, "run_times": {"this_calculation": ["G₀W₀@HSE06 quasiparticle energies with their ground state (12 atoms, 32 k-points, 407 bands, 100 eV screening cutoff): 1.9 min on 4 vCPUs (AMD EPYC).", "G₀W₀@HSE06 quasiparticle energies with their ground state (12 atoms, 4×4×4 k-mesh, 407 bands, 100 eV screening cutoff): 30 s on 16 vCPUs (AMD EPYC).", "G₀W₀@r²SCAN quasiparticle energies with their ground state, 4 runs (12 atoms, 4 k-points): from 10 s (407 bands, 100 eV screening cutoff) to 61 s (1,547 bands, 260 eV screening cutoff) on 4 vCPUs (AMD EPYC), summing to 1.9 min.", "r²SCAN single point with band energies, 2 runs (12 atoms, 4×4×4 k-mesh): 6 s (bands at 10 k-points) and 6 s (bands at 1 k-point) on 4 vCPUs (AMD EPYC).", "r²SCAN+SOC single point with band energies (12 atoms, 4×4×4 k-mesh, with a search for the band edges over many further k-points): 8 s on 16 vCPUs (AMD EPYC).", "Together these used 26 vCPU-minutes."]}}